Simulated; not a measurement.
{"series": "Wet etching of GeH₂F–GeH₃, with 3 further water molecules", "what_changes": "the etchant", "about": "These values are gathered from the members' own records, and the series may have further members that aren't given here. A pair of members is compared in the methods that have both. The methods disagree on it if two put it in opposite orders, each by more than any stated margin, and it's otherwise too close to tell if one is within that margin. Signs are counted likewise. A percentage is null where the mean size is within the margin. Agreement between methods doesn't show that they're right.", "quantities": [{"quantity": "the free-energy barrier at 25 °C, in kJ/mol, as the largest rise from the separate reactants, their complex or an intermediate", "methods_and_checks": ["Each cluster is a free molecule, whose name gives the bond that breaks after a dash, or as atoms 1 and 2 of its SMILES, and one step's rate isn't a film's etch rate. The functionals' values are def2-TZVPD single points by PySCF 2.15.1, in SMD water unless another continuum is named, on B3LYP-D4's structures, which a learned potential proposed, and with B3LYP-D4's vibrations. Any CCSD(T) is Psi4 1.11's DLPNO, with MP2's correction to the basis limit and ωB97M-V's solvation. The separate reactants are the cluster alone, and the etchant with its waters, each at 1 mol/L but for water, which is pure. Every method's barrier is along the path whose top is the lowest found by ωB97M-V, though it may start from a minimum beside that path, and every method's highest free energy is on that same path, which needn't be the lowest by the other methods. These calculations missed their check against measurements. ωB97M-V's barriers are 13 kJ/mol (17%) off on average for molecules in water, and order 49 of 53 clearly different pairs rightly, but its differences are about as far off as the measured ones are large. Against films' etch rates it's 27 kJ/mol (30%) off for Si, Ge and their compounds, and 44 (54%) too low for metals' oxides. It orders only 24 of 35 clear pairs of films rightly, and wrongly makes nitride faster than silica in dilute HF, and Ge slower than Si in H₂O₂.", {"for": ["OH⁻"], "about": "Water's own path also runs in such a bath, so a barrier above water's doesn't mean that this etchant slows the step."}, {"for": ["H₂O₂, as an oxidant", "HO₂⁻, as an oxidant", "peracetic acid, as an oxidant"], "about": "In our oxidations by peroxides, ωB97M-V is on average 14 kJ/mol (about 12% of the barrier) above CCSD(T) at 100 highest saddles whose O–O is over 1.7 Å, by up to 49, but on average level with it at 292 shorter ones. So a barrier with a long O–O is probably too high, and its choice between two mechanisms with unlike O–O lengths is unreliable."}, {"for": ["H₂O₂, as an oxidant", "HO₂⁻, as an oxidant", "peracetic acid, as an oxidant"], "about": "The products' complex is the lowest oxidised form that was found, which may lie further steps beyond the last saddle."}], "members": [{"member": "water", "note": "Associative.", "ωB97M-V": 149.9, "PBE0-D3(BJ)": 144.8, "r²SCAN-D4": 139.9, "LC-ωPBE-D3(BJ)": 161.9, "ωB97M-V in C-PCM": 163.5}, {"member": "OH⁻", "note": "Associative.", "ωB97M-V": 83.2, "PBE0-D3(BJ)": 75.5, "r²SCAN-D4": 70.8, "LC-ωPBE-D3(BJ)": 89.4, "ωB97M-V in C-PCM": 77.4}, {"member": "HF", "note": "Associative.", "ωB97M-V": 138.1, "PBE0-D3(BJ)": 139.2, "r²SCAN-D4": 129.3, "LC-ωPBE-D3(BJ)": 148.8, "ωB97M-V in C-PCM": 144.9}, {"member": "F⁻", "note": "Direct.", "ωB97M-V": 126.6, "PBE0-D3(BJ)": 130.7, "r²SCAN-D4": 122.9, "LC-ωPBE-D3(BJ)": 145.5, "ωB97M-V in C-PCM": 112.7}, {"member": "HF₂⁻", "note": "Associative.", "ωB97M-V": 140.0, "PBE0-D3(BJ)": 141.9, "r²SCAN-D4": 130.8, "LC-ωPBE-D3(BJ)": 161.0, "ωB97M-V in C-PCM": 131.1}, {"member": "H₂O₂, as an oxidant", "note": "Oxidation in several steps.", "ωB97M-V": 130.6, "PBE0-D3(BJ)": 117.4, "r²SCAN-D4": 81.8, "LC-ωPBE-D3(BJ)": 152.5, "ωB97M-V in C-PCM": 130.3}, {"member": "HO₂⁻, as an oxidant", "note": "Oxidation in several steps.", "ωB97M-V": 92.2, "PBE0-D3(BJ)": 77.4, "r²SCAN-D4": 40.5, "LC-ωPBE-D3(BJ)": 122.1, "ωB97M-V in C-PCM": 87.3}, {"member": "peracetic acid, as an oxidant", "note": "Oxidation in several steps.", "ωB97M-V": 127.5, "PBE0-D3(BJ)": 106.9, "r²SCAN-D4": 70.2, "LC-ωPBE-D3(BJ)": 147.5, "ωB97M-V in C-PCM": 133.7}], "agreement": {"margin": 4.0, "all methods": {"on_each_member's_sign": {"agree": 8, "disagree": 0}, "on_each_pair's_order": {"agree": 16, "disagree": 4, "too_close_to_tell": 8}}, "PBE0-D3(BJ) against ωB97M-V": {"on_each_member's_sign": {"agree": 8, "disagree": 0}, "on_each_pair's_order": {"agree": 22, "disagree": 0, "too_close_to_tell": 6}, "mean_difference": -6.79, "mean_absolute_difference_as_percent_of_the_mean_size": 6.9, "mean_absolute_difference_in_changes_between_members_as_percent_of_their_mean_size": 40.6}, "r²SCAN-D4 against ωB97M-V": {"on_each_member's_sign": {"agree": 8, "disagree": 0}, "on_each_pair's_order": {"agree": 22, "disagree": 1, "too_close_to_tell": 5}, "mean_difference": -25.2, "mean_absolute_difference_as_percent_of_the_mean_size": 20.4, "mean_absolute_difference_in_changes_between_members_as_percent_of_their_mean_size": 95.6}, "LC-ωPBE-D3(BJ) against ωB97M-V": {"on_each_member's_sign": {"agree": 8, "disagree": 0}, "on_each_pair's_order": {"agree": 20, "disagree": 0, "too_close_to_tell": 8}, "mean_difference": 17.6, "mean_absolute_difference_as_percent_of_the_mean_size": 14.2, "mean_absolute_difference_in_changes_between_members_as_percent_of_their_mean_size": 33.6}, "ωB97M-V in C-PCM against ωB97M-V": {"on_each_member's_sign": {"agree": 8, "disagree": 0}, "on_each_pair's_order": {"agree": 22, "disagree": 0, "too_close_to_tell": 6}, "mean_difference": -0.9, "mean_absolute_difference_as_percent_of_the_mean_size": 6.1, "mean_absolute_difference_in_changes_between_members_as_percent_of_their_mean_size": 41.9}}}, {"quantity": "the path's highest free energy above the separate reactants at 25 °C, in kJ/mol", "methods_and_checks": ["Each cluster is a free molecule, whose name gives the bond that breaks after a dash, or as atoms 1 and 2 of its SMILES, and one step's rate isn't a film's etch rate. The functionals' values are def2-TZVPD single points by PySCF 2.15.1, in SMD water unless another continuum is named, on B3LYP-D4's structures, which a learned potential proposed, and with B3LYP-D4's vibrations. Any CCSD(T) is Psi4 1.11's DLPNO, with MP2's correction to the basis limit and ωB97M-V's solvation. The separate reactants are the cluster alone, and the etchant with its waters, each at 1 mol/L but for water, which is pure. Every method's barrier is along the path whose top is the lowest found by ωB97M-V, though it may start from a minimum beside that path, and every method's highest free energy is on that same path, which needn't be the lowest by the other methods. These calculations missed their check against measurements. ωB97M-V's barriers are 13 kJ/mol (17%) off on average for molecules in water, and order 49 of 53 clearly different pairs rightly, but its differences are about as far off as the measured ones are large. Against films' etch rates it's 27 kJ/mol (30%) off for Si, Ge and their compounds, and 44 (54%) too low for metals' oxides. It orders only 24 of 35 clear pairs of films rightly, and wrongly makes nitride faster than silica in dilute HF, and Ge slower than Si in H₂O₂.", {"for": ["OH⁻"], "about": "Water's own path also runs in such a bath, so a barrier above water's doesn't mean that this etchant slows the step."}, {"for": ["H₂O₂, as an oxidant", "HO₂⁻, as an oxidant", "peracetic acid, as an oxidant"], "about": "In our oxidations by peroxides, ωB97M-V is on average 14 kJ/mol (about 12% of the barrier) above CCSD(T) at 100 highest saddles whose O–O is over 1.7 Å, by up to 49, but on average level with it at 292 shorter ones. So a barrier with a long O–O is probably too high, and its choice between two mechanisms with unlike O–O lengths is unreliable."}, {"for": ["H₂O₂, as an oxidant", "HO₂⁻, as an oxidant", "peracetic acid, as an oxidant"], "about": "The products' complex is the lowest oxidised form that was found, which may lie further steps beyond the last saddle."}], "members": [{"member": "water", "ωB97M-V": 149.9, "PBE0-D3(BJ)": 144.8, "r²SCAN-D4": 139.9, "LC-ωPBE-D3(BJ)": 161.9, "ωB97M-V in C-PCM": 163.5}, {"member": "OH⁻", "ωB97M-V": 78.1, "PBE0-D3(BJ)": 75.5, "r²SCAN-D4": 66.2, "LC-ωPBE-D3(BJ)": 88.7, "ωB97M-V in C-PCM": 63.2}, {"member": "HF", "ωB97M-V": 138.1, "PBE0-D3(BJ)": 139.2, "r²SCAN-D4": 129.3, "LC-ωPBE-D3(BJ)": 148.8, "ωB97M-V in C-PCM": 144.9}, {"member": "F⁻", "ωB97M-V": 126.6, "PBE0-D3(BJ)": 130.7, "r²SCAN-D4": 122.9, "LC-ωPBE-D3(BJ)": 145.5, "ωB97M-V in C-PCM": 112.7}, {"member": "HF₂⁻", "ωB97M-V": 140.0, "PBE0-D3(BJ)": 141.9, "r²SCAN-D4": 130.8, "LC-ωPBE-D3(BJ)": 161.0, "ωB97M-V in C-PCM": 131.1}, {"member": "H₂O₂, as an oxidant", "ωB97M-V": 130.6, "PBE0-D3(BJ)": 117.4, "r²SCAN-D4": 81.8, "LC-ωPBE-D3(BJ)": 152.5, "ωB97M-V in C-PCM": 130.3}, {"member": "HO₂⁻, as an oxidant", "ωB97M-V": 92.2, "PBE0-D3(BJ)": 77.4, "r²SCAN-D4": 39.2, "LC-ωPBE-D3(BJ)": 122.1, "ωB97M-V in C-PCM": 78.7}, {"member": "peracetic acid, as an oxidant", "ωB97M-V": 127.5, "PBE0-D3(BJ)": 106.9, "r²SCAN-D4": 70.2, "LC-ωPBE-D3(BJ)": 147.5, "ωB97M-V in C-PCM": 133.7}], "agreement": {"margin": 4.0, "all methods": {"on_each_member's_sign": {"agree": 8, "disagree": 0}, "on_each_pair's_order": {"agree": 16, "disagree": 4, "too_close_to_tell": 8}}, "PBE0-D3(BJ) against ωB97M-V": {"on_each_member's_sign": {"agree": 8, "disagree": 0}, "on_each_pair's_order": {"agree": 22, "disagree": 0, "too_close_to_tell": 6}, "mean_difference": -6.15, "mean_absolute_difference_as_percent_of_the_mean_size": 6.4, "mean_absolute_difference_in_changes_between_members_as_percent_of_their_mean_size": 38.7}, "r²SCAN-D4 against ωB97M-V": {"on_each_member's_sign": {"agree": 8, "disagree": 0}, "on_each_pair's_order": {"agree": 22, "disagree": 1, "too_close_to_tell": 5}, "mean_difference": -25.3, "mean_absolute_difference_as_percent_of_the_mean_size": 20.6, "mean_absolute_difference_in_changes_between_members_as_percent_of_their_mean_size": 92.0}, "LC-ωPBE-D3(BJ) against ωB97M-V": {"on_each_member's_sign": {"agree": 8, "disagree": 0}, "on_each_pair's_order": {"agree": 20, "disagree": 0, "too_close_to_tell": 8}, "mean_difference": 18.1, "mean_absolute_difference_as_percent_of_the_mean_size": 14.8, "mean_absolute_difference_in_changes_between_members_as_percent_of_their_mean_size": 28.1}, "ωB97M-V in C-PCM against ωB97M-V": {"on_each_member's_sign": {"agree": 8, "disagree": 0}, "on_each_pair's_order": {"agree": 22, "disagree": 0, "too_close_to_tell": 6}, "mean_difference": -3.11, "mean_absolute_difference_as_percent_of_the_mean_size": 7.9, "mean_absolute_difference_in_changes_between_members_as_percent_of_their_mean_size": 47.6}}}, {"quantity": "the free energy of the whole reaction with the neutral reagent, between separate molecules with no explicit water at 25 °C, in kJ/mol", "methods_and_checks": ["Each cluster is a free molecule, whose name gives the bond that breaks after a dash, or as atoms 1 and 2 of its SMILES, and one step's rate isn't a film's etch rate. The functionals' values are def2-TZVPD single points by PySCF 2.15.1, in SMD water unless another continuum is named, on B3LYP-D4's structures, which a learned potential proposed, and with B3LYP-D4's vibrations. Any CCSD(T) is Psi4 1.11's DLPNO, with MP2's correction to the basis limit and ωB97M-V's solvation. The separate reactants are the cluster alone, and the etchant with its waters, each at 1 mol/L but for water, which is pure.", "Against eight measured equilibria, ωB97M-V's net reactions are 28 kJ/mol (109%) too favourable for the four in which HF replaces a borate's OH, and 6 (47%) off on average for the rest.", {"for": ["HF"], "about": "Against the NBS tables (Wagman et al., J. Phys. Chem. Ref. Data 11, Suppl. 2, 1982), ωB97M-V in SMD hydrates a lone HF 14 kJ/mol (43%) too weakly, and a water 4 kJ/mol (16%) too strongly, which by itself makes the side with HF too high."}], "members": [{"member": "water", "ωB97M-V": -16.2, "PBE0-D3(BJ)": -5.4, "r²SCAN-D4": -16.0, "LC-ωPBE-D3(BJ)": -13.4, "CCSD(T)": -12.3, "ωB97M-V in C-PCM": -18.1}, {"member": "HF", "ωB97M-V": -40.3, "PBE0-D3(BJ)": -27.5, "r²SCAN-D4": -40.9, "LC-ωPBE-D3(BJ)": -36.9, "CCSD(T)": -32.7, "ωB97M-V in C-PCM": -37.0}, {"member": "H₂O₂, as an oxidant", "ωB97M-V": -366.8, "PBE0-D3(BJ)": -351.0, "r²SCAN-D4": -361.1, "LC-ωPBE-D3(BJ)": -365.5, "CCSD(T)": -374.8, "ωB97M-V in C-PCM": -363.5}, {"member": "peracetic acid, as an oxidant", "ωB97M-V": -370.2, "PBE0-D3(BJ)": -352.0, "r²SCAN-D4": -355.0, "LC-ωPBE-D3(BJ)": -369.9, "CCSD(T)": -375.4, "ωB97M-V in C-PCM": -365.0}], "agreement": {"margin": 4.0, "all methods": {"on_each_member's_sign": {"agree": 4, "disagree": 0}, "on_each_pair's_order": {"agree": 5, "disagree": 1}}, "PBE0-D3(BJ) against ωB97M-V": {"on_each_member's_sign": {"agree": 4, "disagree": 0}, "on_each_pair's_order": {"agree": 5, "disagree": 0, "too_close_to_tell": 1}, "mean_difference": 14.4, "mean_absolute_difference_as_percent_of_the_mean_size": 7.3, "mean_absolute_difference_in_changes_between_members_as_percent_of_their_mean_size": 1.8}, "r²SCAN-D4 against ωB97M-V": {"on_each_member's_sign": {"agree": 4, "disagree": 0}, "on_each_pair's_order": {"agree": 5, "disagree": 0, "too_close_to_tell": 1}, "mean_difference": 5.12, "mean_absolute_difference_as_percent_of_the_mean_size": 2.7, "mean_absolute_difference_in_changes_between_members_as_percent_of_their_mean_size": 3.8}, "LC-ωPBE-D3(BJ) against ωB97M-V": {"on_each_member's_sign": {"agree": 4, "disagree": 0}, "on_each_pair's_order": {"agree": 5, "disagree": 0, "too_close_to_tell": 1}, "mean_difference": 1.95, "mean_absolute_difference_as_percent_of_the_mean_size": 1.0, "mean_absolute_difference_in_changes_between_members_as_percent_of_their_mean_size": 0.8}, "CCSD(T) against ωB97M-V": {"on_each_member's_sign": {"agree": 4, "disagree": 0}, "on_each_pair's_order": {"agree": 5, "disagree": 0, "too_close_to_tell": 1}, "mean_difference": -0.425, "mean_absolute_difference_as_percent_of_the_mean_size": 3.1, "mean_absolute_difference_in_changes_between_members_as_percent_of_their_mean_size": 4.0}, "ωB97M-V in C-PCM against ωB97M-V": {"on_each_member's_sign": {"agree": 4, "disagree": 0}, "on_each_pair's_order": {"agree": 5, "disagree": 0, "too_close_to_tell": 1}, "mean_difference": 2.47, "mean_absolute_difference_as_percent_of_the_mean_size": 1.7, "mean_absolute_difference_in_changes_between_members_as_percent_of_their_mean_size": 1.5}}}]}